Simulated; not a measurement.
{"formula": "HoNiO3", "space_group": "Pnma", "property": "plasma frequency and Fermi velocity", "method": {"name": "r²SCAN+U (U = 2.4 eV on Ni)", "program": "Our DFT code and BoltzTraP2 26.3.1", "known_error": "In our tests on 28 metals, its plasma frequencies missed the measured ones by 13% in the median and were mostly too high, most of all in the magnets Fe and FeSn, at 1.7 and 2.6 times the measured."}, "notes": ["BoltzTraP2 interpolated the bands from 7956 irreducible k-points. The sums over the Fermi surface are at 300 K, without spin–orbit coupling. The plasma frequency is Drude's, unscreened. All electrons are taken to have one mean free path λ, which isn't calculated. Correlations that make electrons heavier are left out.", "These figures depend on the U, and this method can leave a real Mott insulator metallic.", "These are the figures of the magnetic order that is given, and can change much with that order.", "The remaining notes are on the crystal's structure and ground state.", "Ho is calculated as trivalent, with its 4f electrons held in the core, so their moment and levels are left out. Its PAW file is pslibrary's, regenerated with an added f projector that was set by agreement with VASP.", "r²SCAN+U can choose the wrong magnetic order, or give one to a crystal that really has none."], "caution": "The crystal's structure or ground state is in some doubt; see the notes after the results.", "structure": {"cell": {"a": 5.532, "b": 7.362, "c": 5.141}, "sites": [["Ho", "4c", 0.0777, 0.25, 0.4788], ["Ni", "4a", 0, 0, 0], ["O", "4c", 0.4704, 0.25, 0.6036], ["O", "8d", 0.1935, 0.5515, 0.6948]], "relaxed_in": "r²SCAN+U (U = 2.4 eV on Ni)", "starting_structure": "a calculated one from the Materials Project"}, "values": {"plasma_frequency_eV": 2.03, "rms_fermi_velocity_1e5_m_per_s": 3.63, "resistivity_times_mean_free_path_1e-16_ohm_m2": 46.3, "lowest_plasma_frequency_eV": 1.89, "highest_plasma_frequency_eV": 2.11, "resistivity_times_mean_free_path_along_best_axis_1e-16_ohm_m2": 40.1, "resistivity_times_mean_free_path_along_worst_axis_1e-16_ohm_m2": 56.1, "spin_polarisation_of_current_percent": 100}, "ground_state": {"method": "r²SCAN+U", "program": "our DFT code", "energy_above_hull_meV_per_atom": 0, "magnetic_order_without_4f_moments": "ferromagnetic"}, "notes_on_the_results": {"notes": ["The plasma frequency is 2.11 eV along b, 2.08 along a and 1.89 along c, with a root mean square of 2.03.", "The resistivity times λ is 40.1 × 10⁻¹⁶ Ω m² along b, 45.4 along a and 56.1 along c, with a harmonic mean of 46.3.", "The mean plasma frequency is 2.03 eV for the majority spin and 0.00 eV for the minority spin, which add in squares. In these sums the two spins have 0.12 and 0.00 states per eV and atom. With one relaxation time, the current's spin polarisation is 100%, in favour of the majority spin.", "The remaining notes are on the crystal's structure and ground state.", "The crystal comes out as a metal with its U, which suits insulators: a U favours moments, and an order of charges or orbitals that would open a gap can be missed."]}, "run_times": {"this_property": ["Our DFT code, r²SCAN+U single point with band energies, 36 runs (20 atoms, 420 k-points, spin-polarised): from 35 s (bands at 72 k-points) to 2.4 min (bands at 442 k-points) on 16 vCPUs (AMD EPYC), summing to 40 min.", "BoltzTraP2, band interpolation and Boltzmann transport, 5 runs (20 atoms, 8 bands): from 3 s (72 irreducible k-points) to 53 s (2,964 irreducible k-points) on 4 vCPUs (Intel Xeon), summing to 70 s.", "BoltzTraP2, band interpolation and Boltzmann transport (20 atoms, 8 bands, 7,956 irreducible k-points): 3.7 min on 32 vCPUs (Intel Xeon).", "Together these used 13 vCPU-hours."]}}